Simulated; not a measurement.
{"material": "amorphous In₀.₆La₀.₄O₁.₅ on GaN", "family": "amorphous insulators on GaN and silicon carbide", "design": {"channel": "GaN", "host": "In", "guest": "La", "share": 0.4, "nitrogen": 0}, "what": "one cell of amorphous In₀.₆La₀.₄O₁.₅", "formula": "In25La17O63", "method": "Quenched from the melt with the learned potential PET-MAD, which also gave the vibrations, and relaxed with its cell in r²SCAN (our DFT code). The gap with vibrations is from one snapshot, so its difference from the gap at rest is noisy. A gap is at Γ. It passes over one filled level for every 20 anions, and up to as many empty ones that are spread over fewer than ten atoms. The optical permittivity is from r²SCAN in VASP.", "check_against_measurements": {"summary": "Barriers for holes were compared with 18 photoemission values from three groups, mostly of simple oxides on GaN. A change of insulator within one group's values was 0.63 eV off, against 1.03 eV for predicting no change, but among the metal oxides alone it was hardly better than predicting no change. Barriers for electrons failed the same check (1.6 eV off, no better than no change), and oxynitrides, the interface's own dipole and the other properties are unchecked.", "properties": {"barrier for holes": {"bar": "missed, with an error in a change of 0.63 eV, where 0.5 was allowed and predicting no change gives 1.03", "least_change_taken_as_resolved": "0.65 eV"}}, "failed": {"barrier for electrons": "an error in a change of 1.63 eV, against a bar of 0.50 and 1.60 for predicting no change"}}, "known_limit": "Against 12 measured cases on GaN and SiC, ten of this method's conduction edges were within about 0.8 eV, as often high as low. MgO's was about 3 eV too low, and that of an oxide of Al and Ti 1.5 eV too high. So a change in the barrier for electrons between insulators was no better than predicting none.", "caveats": ["By our own rule, a cell is partly crystallised if its cations' strongest Bragg peak is over half a perfect crystal's. Glassy ones have 0.15 to 0.4 of it, and some lie between.", "The hybrid's gaps of these glasses can miss those of real films by about 2 eV either way. Silica's is 9.9 eV against a measured 8.9 (Afanas'ev and Stesmans, 2000), and MgO's barriers on GaN are 2.3 eV for holes and 0.1 for electrons, against a measured 1.2 and 2.8 (Supardan and colleagues, 2019)."], "quench_ps": 14.4, "partly_crystallised": false, "density_g_cm3": 6.399, "optical_permittivity_zz": 4.198, "gap_ev": {"r2scan": 2.306, "hse06": 3.244, "dielectric_dependent_pbe0": 3.869, "dielectric_dependent_pbe0_with_vibrations": 3.547}, "cations": {"In": {"anions_around": 5.16, "median_bond_angstrom": 2.153}, "La": {"anions_around": 6.824, "median_bond_angstrom": 2.5}}, "largest_force_left_ev_angstrom": 0.052, "structure_from_learned_potential": {"lattice_angstrom": [[11.745, 0.0, 0.0], [0.0, 11.745, 0.0], [0.0, 0.0, 11.745]], "sites_fractional": [["O", 0.9493, 0.3049, 0.9168], ["In", 0.0608, 0.6866, 0.9147], ["In", 0.0869, 0.3079, 0.1737], ["La", 0.2088, 0.8025, 0.4205], ["In", 0.8707, 0.7396, 0.6952], ["In", 0.3075, 0.1923, 0.0762], ["O", 0.2174, 0.9373, 0.2706], ["O", 0.6822, 0.8918, 0.0236], ["O", 0.9069, 0.0574, 0.9832], ["O", 0.6498, 0.4279, 0.233], ["O", 0.9504, 0.7652, 0.0414], ["O", 0.0081, 0.1121, 0.6126], ["La", 0.0758, 0.9827, 0.0282], ["La", 0.6788, 0.9476, 0.7813], ["O", 0.5901, 0.9722, 0.3735], ["La", 0.1144, 0.9407, 0.7061], ["In", 0.9054, 0.4362, 0.7943], ["La", 0.5711, 0.2753, 0.1236], ["In", 0.5236, 0.6477, 0.0538], ["In", 0.395, 0.6235, 0.2883], ["O", 0.8329, 0.0677, 0.3964], ["O", 0.4306, 0.4901, 0.4028], ["O", 0.7333, 0.1742, 0.1896], ["O", 0.7311, 0.745, 0.8138], ["O", 0.071, 0.3856, 0.7334], ["In", 0.3936, 0.6145, 0.5575], ["In", 0.131, 0.2735, 0.8645], ["O", 0.3043, 0.9854, 0.7377], ["O", 0.5411, 0.0572, 0.1512], ["La", 0.1502, 0.5593, 0.6574], ["O", 0.1478, 0.8433, 0.8972], ["O", 0.9223, 0.5724, 0.9041], ["La", 0.0703, 0.5415, 0.3333], ["O", 0.9101, 0.2986, 0.1598], ["O", 0.9111, 0.9198, 0.7422], ["In", 0.8233, 0.2012, 0.0276], ["O", 0.5491, 0.6761, 0.2324], ["In", 0.3931, 0.113, 0.8314], ["La", 0.9021, 0.1318, 0.7848], ["O", 0.5155, 0.1915, 0.7055], ["O", 0.4515, 0.2513, 0.9629], ["O", 0.6976, 0.556, 0.4421], ["O", 0.7483, 0.3122, 0.4493], ["La", 0.3922, 0.4406, 0.8796], ["In", 0.5048, 0.9487, 0.0247], ["O", 0.9864, 0.4695, 0.5196], ["O", 0.3915, 0.2178, 0.2357], ["O", 0.0224, 0.2484, 0.3534], ["O", 0.4909, 0.6342, 0.8757], ["In", 0.651, 0.2825, 0.8086], ["La", 0.3398, 0.7924, 0.8676], ["O", 0.0399, 0.7053, 0.7287], ["O", 0.8835, 0.5826, 0.2378], ["O", 0.761, 0.0709, 0.6409], ["La", 0.8618, 0.4745, 0.0692], ["In", 0.626, 0.6004, 0.7578], ["O", 0.2582, 0.2887, 0.5127], ["In", 0.2311, 0.5198, 0.0918], ["In", 0.8886, 0.9764, 0.5475], ["O", 0.0455, 0.7305, 0.3449], ["O", 0.7027, 0.6172, 0.0598], ["O", 0.3294, 0.0394, 0.9919], ["In", 0.8112, 0.456, 0.5455], ["O", 0.2151, 0.3997, 0.2612], ["O", 0.4143, 0.7416, 0.4259], ["O", 0.2121, 0.5979, 0.4827], ["O", 0.7577, 0.7823, 0.2856], ["O", 0.7134, 0.1328, 0.8753], ["O", 0.0987, 0.0988, 0.8491], ["O", 0.5673, 0.4309, 0.775], ["In", 0.3938, 0.3053, 0.6288], ["La", 0.6277, 0.783, 0.462], ["In", 0.4, 0.9054, 0.6123], ["La", 0.7264, 0.9747, 0.2185], ["O", 0.0593, 0.4847, 0.1228], ["O", 0.1428, 0.1429, 0.147], ["O", 0.3302, 0.9795, 0.473], ["O", 0.2157, 0.3361, 0.0114], ["O", 0.552, 0.6683, 0.6156], ["O", 0.2954, 0.2635, 0.7796], ["O", 0.4953, 0.952, 0.8496], ["O", 0.3467, 0.4799, 0.6712], ["O", 0.3042, 0.7547, 0.6557], ["In", 0.9276, 0.7684, 0.2273], ["In", 0.783, 0.7549, 0.9837], ["In", 0.5973, 0.412, 0.4014], ["La", 0.6286, 0.1147, 0.514], ["O", 0.0588, 0.9192, 0.5026], ["O", 0.7122, 0.3404, 0.9839], ["O", 0.4944, 0.279, 0.4683], ["O", 0.8028, 0.5633, 0.6895], ["O", 0.8049, 0.3249, 0.6999], ["O", 0.5707, 0.9315, 0.6079], ["In", 0.8441, 0.236, 0.3184], ["In", 0.3398, 0.3328, 0.3634], ["O", 0.2184, 0.596, 0.9186], ["O", 0.9493, 0.9465, 0.2051], ["In", 0.7095, 0.6039, 0.2589], ["La", 0.0619, 0.039, 0.3304], ["La", 0.4004, 0.0108, 0.2963], ["La", 0.0673, 0.2808, 0.5475], ["O", 0.2368, 0.64, 0.2266], ["O", 0.4211, 0.7952, 0.0496], ["O", 0.8006, 0.8181, 0.5549], ["O", 0.4127, 0.5037, 0.0806]]}, "structure_after_r2scan": {"lattice_angstrom": [[11.843, -0.14, 0.025], [-0.14, 11.54, 0.194], [0.025, 0.194, 11.852]], "sites_fractional": [["O", 0.9502, 0.303, 0.9144], ["In", 0.062, 0.6835, 0.916], ["In", 0.0883, 0.31, 0.1658], ["La", 0.2041, 0.8056, 0.4285], ["In", 0.8725, 0.7408, 0.7011], ["In", 0.3073, 0.1903, 0.0764], ["O", 0.218, 0.9407, 0.2789], ["O", 0.6769, 0.8893, 0.0313], ["O", 0.9004, 0.054, 0.9874], ["O", 0.6462, 0.4264, 0.2346], ["O", 0.9502, 0.7618, 0.0425], ["O", 0.007, 0.1166, 0.6176], ["La", 0.0705, 0.9802, 0.0274], ["La", 0.6715, 0.9455, 0.7775], ["O", 0.5957, 0.9734, 0.3745], ["La", 0.1133, 0.9448, 0.7096], ["In", 0.9059, 0.4355, 0.791], ["La", 0.5706, 0.2772, 0.1227], ["In", 0.5275, 0.6442, 0.0518], ["In", 0.3952, 0.6354, 0.2891], ["O", 0.841, 0.0692, 0.393], ["O", 0.4311, 0.4926, 0.4009], ["O", 0.7318, 0.1771, 0.1919], ["O", 0.7325, 0.7453, 0.8182], ["O", 0.0714, 0.388, 0.7308], ["In", 0.3946, 0.6112, 0.5528], ["In", 0.1303, 0.2742, 0.8634], ["O", 0.3052, 0.9779, 0.7408], ["O", 0.5392, 0.0544, 0.1518], ["La", 0.1529, 0.5673, 0.6584], ["O", 0.1474, 0.8428, 0.9009], ["O", 0.9236, 0.572, 0.8977], ["La", 0.0748, 0.5381, 0.3306], ["O", 0.9126, 0.2981, 0.1555], ["O", 0.9104, 0.9207, 0.7492], ["In", 0.8225, 0.2017, 0.0278], ["O", 0.5508, 0.6758, 0.2279], ["In", 0.3918, 0.1096, 0.8339], ["La", 0.8981, 0.1314, 0.7871], ["O", 0.5124, 0.1897, 0.7057], ["O", 0.4524, 0.2505, 0.9627], ["O", 0.6964, 0.5567, 0.4419], ["O", 0.7471, 0.3117, 0.4476], ["La", 0.3918, 0.4386, 0.8762], ["In", 0.5022, 0.9459, 0.0281], ["O", 0.9837, 0.4718, 0.5169], ["O", 0.3898, 0.2157, 0.235], ["O", 0.0229, 0.2589, 0.3509], ["O", 0.494, 0.6365, 0.8745], ["In", 0.6482, 0.2809, 0.8098], ["La", 0.3374, 0.7884, 0.871], ["O", 0.0431, 0.712, 0.7281], ["O", 0.8835, 0.5779, 0.2396], ["O", 0.7612, 0.0723, 0.6392], ["La", 0.8648, 0.4799, 0.0683], ["In", 0.6271, 0.602, 0.7582], ["O", 0.2582, 0.2829, 0.5089], ["In", 0.2386, 0.5216, 0.0916], ["In", 0.8902, 0.9825, 0.549], ["O", 0.0476, 0.7281, 0.3458], ["O", 0.7057, 0.6171, 0.0617], ["O", 0.3284, 0.0361, 0.995], ["In", 0.81, 0.4568, 0.5458], ["O", 0.2191, 0.3986, 0.2538], ["O", 0.4139, 0.7503, 0.4241], ["O", 0.2146, 0.5932, 0.4794], ["O", 0.7611, 0.7805, 0.2896], ["O", 0.711, 0.1287, 0.8736], ["O", 0.0947, 0.097, 0.8505], ["O", 0.567, 0.4307, 0.777], ["In", 0.3892, 0.3003, 0.6271], ["La", 0.6334, 0.7821, 0.4654], ["In", 0.3983, 0.9031, 0.614], ["La", 0.7258, 0.9745, 0.2178], ["O", 0.064, 0.492, 0.1172], ["O", 0.1405, 0.1415, 0.1445], ["O", 0.3302, 0.9846, 0.4785], ["O", 0.2154, 0.3354, 0.0082], ["O", 0.5512, 0.6654, 0.614], ["O", 0.2935, 0.2586, 0.7812], ["O", 0.4941, 0.9512, 0.8541], ["O", 0.345, 0.475, 0.6682], ["O", 0.3018, 0.7465, 0.6539], ["In", 0.9286, 0.765, 0.2297], ["In", 0.7842, 0.7635, 0.9857], ["In", 0.5954, 0.4116, 0.4024], ["La", 0.6288, 0.1159, 0.5134], ["O", 0.058, 0.9246, 0.5045], ["O", 0.7143, 0.3408, 0.983], ["O", 0.4918, 0.2748, 0.4683], ["O", 0.8017, 0.5656, 0.6878], ["O", 0.8018, 0.3257, 0.6996], ["O", 0.5679, 0.9303, 0.609], ["In", 0.8443, 0.2418, 0.3172], ["In", 0.3406, 0.3321, 0.36], ["O", 0.2215, 0.5972, 0.9158], ["O", 0.9516, 0.9453, 0.2049], ["In", 0.7091, 0.6035, 0.257], ["La", 0.0597, 0.0441, 0.3266], ["La", 0.4034, 0.0085, 0.3023], ["La", 0.0696, 0.2864, 0.544], ["O", 0.2406, 0.6427, 0.2222], ["O", 0.4192, 0.7869, 0.0498], ["O", 0.7996, 0.822, 0.5615], ["O", 0.4151, 0.4965, 0.0733]]}, "run_times": ["r²SCAN and HSE06 on the channel's crystal in our DFT code (4 atoms): 11 s on 16 vCPUs (Intel Xeon).", "melt, quench and vibrations of the glass with PET-MAD, 6 runs (105 atoms): 1,956 to 1,993 s each on 4 vCPUs (AMD EPYC).", "r²SCAN relaxation of the glass in our DFT code, 6 runs (105 atoms): 412 to 1,468 s each on 16 vCPUs (Intel Xeon).", "levels of the glass in our DFT code, once with HSE06 and twice with dielectric-dependent PBE0, 6 runs (105 atoms): 427 to 1,311 s each on 16 vCPUs (Intel Xeon).", "melt and quench of the insulator on the channel with PET-MAD, 10 runs (287 atoms): 978 to 1,679 s each on 16 vCPUs (AMD EPYC).", "r²SCAN relaxation of the stack in our DFT code, 10 runs (377 atoms): 494 to 1,819 s each on 16 vCPUs (Intel Xeon)."]}